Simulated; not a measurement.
{"material": "amorphous SiO₂/largely crystalline HfO₂ with an oxide layer of 50% Lu and 50% Nd", "family": "dipole layers between amorphous silica and largely crystalline hafnia", "design": {"dopant": "Lu", "codopant": "Nd", "share": 50}, "added_cations_1e14_per_cm2": {"Lu": 3.63, "Nd": 3.63}, "method": "Learned potentials made this structure. NEP89 quenched the two films, and PET-MAD relaxed them, and then, with every mass set to 25 u, melted the middle of the stack at 5000 K, held it at 3200 K for 4.5 ps, cooled it to 1400 K in 9 ps and then to 100 K, and relaxed it. r²SCAN in our DFT code at 500 eV (PAW, Γ point, dipole correction) then relaxed it for up to 12 steps, towards 0.12 eV/Å. Atoms tagged 0 stayed where the potentials put them, and those tagged 2 moved as one body. The undoped stacks' and crystalline oxides' values were calculated beforehand in our DFT code, with the same PAW files. A threshold shift is the vacuum step of a blank, which is the same stack with a layer of HfO₂, less this stack's. The learned potential is poor for open 4f shells, so it melted La in place of Nd, and only the DFT relaxation tells the two apart. There Nd is trivalent, with its 4f electrons held in the core, so their levels are left out of the gap.", "check_against_measurements": "This method missed its check: for six elements, differences between mean shifts were 0.32 V off, where 0.25 was allowed and predicting no change gives 0.44. That supports a large change's direction, and not its size. The other quantities are unchecked. No measured shift was compared for Lu. No measured shift was compared for Nd.", "limits": "There is no silicon channel, gate metal or fixed charge, and the layer was put at the interface by hand. The potentials have no explicit long-range electrostatics. PET-MAD's energies favour large dipoles more than r²SCAN's do, so it probably exaggerates differences between layers. The slab's free faces can set its gap. The melt's height is fixed by an assumed volume for each oxide, which the added thickness mostly repeats.", "note": "This is one small glass. Its step scatters from glass to glass by 0.6 to 1.2 V, depending on the layer, so only the mean of many is a prediction. A state's shares are as our DFT code divides it among the atoms, and another division would give other shares.", "caution": "Some of these results are doubtful; see the notes after them.", "zero_of_the_shifts": "The blank only adds HfO₂ to HfO₂, which should shift nothing, yet its vacuum step lies 0.26 ± 0.05 V from that of the stack with no layer, for an unknown cause. So the zero of these shifts is unsure by about that much, and those from the blank were mostly more negative than the measured ones.", "threshold_shift_of_all_cells_V": {"mean": -0.295, "standard_error": 0.064, "cells": 128, "mean_from_the_stack_with_no_layer": -0.03}, "r2SCAN": {"vacuum_step_hafnia_less_silica_eV": -0.38, "slab_gap_eV": 4.221, "highest_filled_state_shares": {"O": 0.91, "Si": 0.01, "Hf": 0.02, "Lu": 0.05, "Nd": 0.01}, "lowest_empty_state_shares": {"O": 0.63, "Si": 0.25, "Hf": 0.02, "Lu": 0.02, "Nd": 0.08}, "threshold_shift_V": -0.536, "largest_force_left_eV_per_angstrom": 1.526, "dopants": {"Lu": {"effective_coordination_number": 5.28, "oxygen_bond_angstrom": 2.21, "share_of_its_oxygens_on_Si": 0.29, "share_of_its_oxygens_on_Hf": 0.65}, "Nd": {"effective_coordination_number": 4.45, "oxygen_bond_angstrom": 2.347, "share_of_its_oxygens_on_Si": 0.54, "share_of_its_oxygens_on_Hf": 0.38}}, "Si_O_Si_bridges": 43, "oxygens_on_one_Si": 11, "O_O_bonds": 0}, "structure_from_the_learned_potentials": {"cell_angstrom": [10.5, 10.5, 30.0], "elements": "O O O O O O O O O O Si O O Si O Si O Si Si Si O O Si O Si Si O O O O O O O O O Si Si Si Si O O O O Si Si Si Si O O O O O O Si O Si Si Si O Si Si O O O Si O O O O O O O O O Hf O O Hf O O O O Hf Hf O Hf Hf O O O O O O O Hf Hf Hf O O O Hf O O O O Hf O O O O O Hf Hf O O O O Hf O O O Hf Hf O O Hf Hf O O O Hf O Hf O O Hf Hf O Hf O Hf O O O O Lu Nd O Nd O Lu O O Lu O Lu O O Nd Nd O O O O", "tags": "11111101011001100110110011000111111010000000110010101101010001010100000021221212222211112112111112211221111222121222221121212211222221111121221111111111111111111111", "positions_angstrom": [[8.524, 10.206, 10.782], [4.382, 6.236, 10.929], [9.379, 1.536, 12.359], [0.286, 9.979, 11.321], [9.466, 3.968, 10.99], [4.73, 6.828, 14.74], [4.453, 9.65, 7.13], [9.836, 6.614, 11.48], [8.537, 1.467, 6.681], [10.308, 10.156, 13.829], [4.933, 4.737, 11.322], [7.376, 3.233, 5.368], [0.946, 4.693, 7.37], [4.321, 3.12, 17.07], [5.559, 0.211, 10.935], [6.876, 3.673, 9.292], [5.668, 2.308, 6.893], [4.573, 10.245, 12.164], [1.953, 3.713, 10.678], [7.638, 4.477, 6.409], [6.967, 5.218, 14.791], [7.024, 2.098, 9.678], [7.037, 1.801, 6.154], [3.736, 7.984, 9.189], [6.955, 3.792, 15.66], [9.864, 10.129, 9.924], [4.227, 7.091, 6.782], [0.634, 2.072, 6.962], [2.06, 8.692, 7.263], [8.354, 3.803, 16.436], [5.098, 4.89, 12.951], [6.51, 4.468, 10.769], [5.718, 9.404, 13.074], [1.179, 2.942, 11.874], [1.256, 5.222, 10.478], [10.15, 5.696, 7.394], [5.849, 6.012, 13.906], [1.544, 3.213, 7.699], [5.978, 0.838, 9.541], [6.539, 0.26, 5.777], [0.088, 8.867, 9.096], [5.784, 6.479, 8.759], [7.687, 3.846, 7.907], [4.573, 2.698, 8.019], [6.843, 8.477, 12.35], [5.087, 7.324, 9.968], [0.469, 8.68, 7.514], [9.09, 5.178, 6.269], [6.234, 8.119, 10.819], [5.279, 3.87, 8.934], [6.865, 6.999, 13.076], [10.352, 9.984, 6.738], [3.561, 3.836, 11.009], [10.054, 3.01, 12.257], [9.738, 0.863, 8.868], [9.436, 10.34, 12.379], [5.798, 6.813, 7.152], [10.062, 5.414, 10.456], [4.536, 1.378, 8.975], [9.944, 0.983, 7.268], [3.575, 8.362, 7.6], [8.299, 9.079, 12.83], [6.461, 5.6, 6.323], [0.33, 5.358, 15.736], [6.073, 9.755, 6.993], [3.428, 9.215, 11.732], [9.519, 5.755, 8.887], [6.605, 8.215, 6.841], [3.15, 3.108, 7.359], [6.627, 10.364, 8.409], [1.504, 2.949, 9.287], [10.481, 7.232, 6.997], [4.575, 1.312, 22.814], [6.24, 2.648, 20.7], [1.073, 8.033, 24.204], [1.07, 9.287, 22.621], [8.105, 5.136, 19.035], [6.322, 5.449, 23.104], [4.664, 2.65, 18.676], [1.075, 6.562, 22.816], [6.321, 4.074, 24.574], [8.069, 9.289, 22.621], [9.822, 5.45, 23.104], [4.574, 2.782, 24.206], [2.77, 5.179, 20.927], [1.07, 3.688, 20.458], [0.329, 9.694, 15.68], [9.8, 7.866, 20.871], [8.072, 6.565, 22.814], [4.586, 5.447, 19.093], [4.678, 10.417, 18.961], [1.076, 4.036, 22.624], [5.969, 7.488, 17.518], [7.855, 10.226, 18.776], [2.62, 6.308, 19.007], [1.103, 9.0, 20.455], [4.574, 9.19, 20.552], [2.824, 1.634, 24.631], [2.822, 4.075, 24.582], [8.049, 2.25, 18.921], [9.883, 1.125, 19.033], [9.818, 1.636, 24.631], [2.824, 6.886, 24.632], [4.191, 1.679, 16.366], [0.942, 2.396, 18.724], [6.331, 1.212, 19.308], [6.007, 9.743, 15.99], [6.322, 9.326, 24.579], [8.073, 1.317, 22.805], [4.573, 6.564, 22.812], [6.341, 5.162, 20.963], [9.82, 0.199, 23.105], [4.535, 3.946, 20.497], [6.321, 6.883, 24.631], [9.822, 6.885, 24.63], [4.579, 9.288, 22.619], [4.57, 4.037, 22.623], [2.822, 0.2, 23.104], [6.219, 7.932, 20.428], [9.728, 10.403, 20.803], [1.072, 1.312, 22.821], [6.439, 6.38, 19.124], [4.574, 8.033, 24.204], [1.058, 10.315, 19.002], [2.823, 9.326, 24.573], [8.072, 2.783, 24.2], [9.826, 6.4, 19.439], [6.399, 10.464, 20.957], [8.073, 4.041, 22.618], [6.327, 1.632, 24.628], [8.072, 8.034, 24.205], [9.821, 4.077, 24.575], [6.325, 0.197, 23.103], [2.25, 9.211, 15.841], [2.829, 10.378, 20.963], [8.077, 3.707, 20.492], [8.106, 9.03, 20.48], [9.833, 2.597, 20.647], [1.072, 2.785, 24.208], [1.256, 6.96, 13.586], [2.823, 5.447, 23.108], [9.818, 9.327, 24.576], [6.76, 2.481, 14.778], [0.926, 7.575, 18.98], [3.064, 7.922, 20.21], [5.412, 0.935, 14.831], [10.36, 3.168, 16.028], [0.941, 5.076, 18.968], [9.583, 6.36, 14.046], [9.935, 3.81, 13.656], [7.606, 8.839, 17.047], [2.964, 3.956, 16.865], [8.271, 7.651, 18.864], [2.78, 1.156, 19.08], [5.647, 3.982, 16.646], [4.324, 8.388, 16.239], [10.117, 0.72, 16.861], [9.816, 5.125, 21.003], [1.655, 7.867, 11.588], [2.49, 5.743, 15.294], [9.402, 8.321, 15.948], [3.103, 6.884, 17.203], [4.2, 0.939, 13.138], [2.859, 2.671, 20.572]]}, "structure_after_r2SCAN": {"cell_angstrom": [10.5, 10.5, 30.0], "elements": "O O O O O O O O O O Si O O Si O Si O Si Si Si O O Si O Si Si O O O O O O O O O Si Si Si Si O O O O Si Si Si Si O O O O O O Si O Si Si Si O Si Si O O O Si O O O O O O O O O Hf O O Hf O O O O Hf Hf O Hf Hf O O O O O O O Hf Hf Hf O O O Hf O O O O Hf O O O O O Hf Hf O O O O Hf O O O Hf Hf O O Hf Hf O O O Hf O Hf O O Hf Hf O Hf O Hf O O O O Lu Nd O Nd O Lu O O Lu O Lu O O Nd Nd O O O O", "tags": "11111101011001100110110011000111111010000000110010101101010001010100000021221212222211112112111112211221111222121222221121212211222221111121221111111111111111111111", "positions_angstrom": [[8.483, 10.02, 10.685], [4.341, 6.186, 10.881], [9.231, 1.497, 12.254], [0.231, 10.063, 11.285], [9.383, 3.919, 10.874], [4.411, 6.924, 14.407], [4.453, 9.65, 7.13], [9.725, 6.566, 11.48], [8.537, 1.467, 6.681], [10.129, 9.913, 13.667], [4.892, 4.694, 11.273], [7.376, 3.233, 5.368], [0.946, 4.693, 7.37], [3.972, 2.935, 16.568], [5.557, 0.119, 10.885], [6.876, 3.673, 9.292], [5.668, 2.308, 6.893], [4.343, 10.287, 11.959], [1.892, 3.698, 10.686], [7.638, 4.477, 6.409], [6.704, 5.381, 14.836], [7.019, 2.095, 9.685], [7.037, 1.801, 6.154], [3.736, 7.984, 9.189], [6.79, 3.825, 15.492], [9.856, 10.122, 9.891], [4.227, 7.091, 6.782], [0.634, 2.072, 6.962], [2.06, 8.692, 7.263], [8.24, 3.931, 16.178], [5.016, 4.864, 12.906], [6.494, 4.454, 10.771], [5.299, 9.34, 12.993], [1.072, 2.921, 11.85], [1.191, 5.21, 10.503], [10.15, 5.696, 7.394], [5.653, 6.107, 13.808], [1.544, 3.213, 7.699], [5.978, 0.838, 9.541], [6.539, 0.26, 5.777], [0.088, 8.867, 9.096], [5.784, 6.479, 8.759], [7.687, 3.846, 7.907], [4.573, 2.698, 8.019], [6.576, 8.574, 12.334], [5.038, 7.291, 9.948], [0.469, 8.68, 7.514], [9.09, 5.178, 6.269], [6.135, 8.115, 10.802], [5.279, 3.87, 8.934], [6.74, 7.117, 13.091], [10.352, 9.984, 6.738], [3.496, 3.812, 11.014], [9.926, 2.96, 12.167], [9.738, 0.863, 8.868], [9.24, 10.32, 12.294], [5.798, 6.813, 7.152], [10.004, 5.387, 10.445], [4.536, 1.378, 8.975], [9.944, 0.983, 7.268], [3.575, 8.362, 7.6], [7.841, 9.456, 12.849], [6.461, 5.6, 6.323], [0.417, 5.158, 15.48], [6.073, 9.755, 6.993], [3.168, 9.334, 11.48], [9.519, 5.755, 8.887], [6.605, 8.215, 6.841], [3.15, 3.108, 7.359], [6.627, 10.364, 8.409], [1.504, 2.949, 9.287], [10.481, 7.232, 6.997], [3.804, 0.484, 22.074], [5.478, 1.819, 20.013], [0.301, 7.206, 23.463], [0.299, 8.46, 21.88], [7.306, 4.461, 18.479], [5.55, 4.621, 22.363], [4.096, 2.005, 17.948], [0.304, 5.734, 22.076], [5.55, 3.246, 23.833], [7.298, 8.462, 21.88], [9.051, 4.623, 22.363], [3.803, 1.954, 23.465], [1.946, 4.374, 20.145], [0.393, 2.904, 19.73], [-0.163, 9.457, 15.592], [9.072, 7.061, 20.155], [7.301, 5.737, 22.073], [3.84, 4.812, 18.477], [3.912, 9.576, 18.169], [0.304, 3.208, 21.883], [5.274, 7.169, 17.041], [7.253, 9.537, 18.2], [1.901, 5.543, 18.032], [0.349, 8.174, 19.713], [3.82, 8.346, 19.826], [2.053, 0.806, 23.891], [2.051, 3.247, 23.842], [7.234, 1.57, 18.178], [9.036, 0.433, 18.426], [9.046, 0.808, 23.89], [2.053, 6.058, 23.891], [3.912, 1.841, 15.377], [0.245, 1.624, 18.015], [5.586, 0.451, 18.548], [5.577, 9.778, 15.902], [5.55, 8.498, 23.838], [7.302, 0.489, 22.065], [3.801, 5.736, 22.072], [5.561, 4.353, 20.254], [9.049, -0.628, 22.364], [3.765, 3.172, 19.784], [5.55, 6.055, 23.89], [9.051, 6.057, 23.889], [3.807, 8.461, 21.878], [3.798, 3.209, 21.882], [2.051, -0.628, 22.363], [5.506, 7.125, 19.796], [8.994, 9.616, 20.176], [0.3, 0.484, 22.08], [5.666, 5.675, 18.371], [3.803, 7.206, 23.463], [0.095, 9.46, 18.198], [2.051, 8.499, 23.832], [7.301, 1.956, 23.459], [9.075, 5.6, 18.713], [5.597, 9.665, 20.199], [7.301, 3.214, 21.877], [5.556, 0.805, 23.888], [7.3, 7.206, 23.464], [9.05, 3.249, 23.834], [5.553, -0.631, 22.362], [1.804, 9.745, 16.207], [2.03, 9.531, 20.166], [7.261, 2.948, 19.792], [7.384, 8.221, 19.801], [9.073, 1.854, 19.916], [0.301, 1.957, 23.467], [1.182, 7.002, 13.497], [2.052, 4.619, 22.368], [9.046, 8.499, 23.836], [6.681, 2.619, 14.465], [0.2, 6.74, 18.261], [2.343, 7.085, 19.418], [5.497, 0.916, 14.404], [10.246, 3.057, 15.952], [0.159, 4.225, 18.123], [9.518, 6.154, 14.008], [9.733, 3.755, 13.535], [7.059, 8.299, 16.441], [2.597, 3.847, 16.549], [7.595, 6.934, 18.119], [1.93, 0.212, 18.176], [5.38, 3.871, 16.459], [3.766, 8.475, 16.104], [9.215, 0.329, 16.315], [9.125, 4.341, 20.274], [1.414, 7.975, 11.539], [2.493, 5.471, 14.646], [9.043, 7.909, 15.562], [2.554, 6.691, 16.541], [4.091, 1.073, 12.824], [2.159, 1.854, 19.733]]}, "notes_on_the_results": {"known_limit": "Where our DFT code holds a lanthanide's 4f shell in the core, it uses pslibrary's PAW files with an added f projector. That projector was set by agreement with VASP, so a repeat in VASP isn't wholly independent. "}, "run_times": ["melt and quench of 2 cells with the learned potential PET-MAD, 64 runs (164 atoms): 2,451 to 6,297 s each on 4 vCPUs (AMD EPYC, Intel Xeon).", "r²SCAN relaxation in our DFT code, 128 runs (164 atoms): 128 to 1,250 s each on 16 vCPUs (AMD EPYC, Intel Xeon).", "HSE06 single point in our DFT code, 4 runs (164 atoms): 422 to 1,020 s each on 16 vCPUs (AMD EPYC, Intel Xeon)."]}